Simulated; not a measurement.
{"formula": "KLaTe4", "space_group": "P4/nbm", "property": "refractive index and optical absorption", "method": {"name": "r²SCAN+rVV10 by independent particles, moved to HSE06's gap, without excitons, local fields, phonons or spin–orbit coupling", "program": "dft", "known_error": "In our tests on 54 crystals with direct gaps over 1.2 eV, it missed the refractive index measured below the gap by 3% on average, while Abbe numbers were about a quarter too high, and absorption near the edge was often only half the measured."}, "notes": ["Coordinates of k are in the reciprocal axes of the conventional cell.", "The remaining notes are on the crystal's structure and ground state.", "Without spin–orbit coupling, a narrow gap in r²SCAN+rVV10 of a compound of Sb, Te, Hg or Tl can be too wide as well as too narrow."], "caution": "Some of these results are doubtful; see the notes after them.", "structure": {"origin_choice": 2, "cell": {"a": 6.983, "c": 8.749}, "sites": [["K", "2a", 0.25, 0.25, 0], ["La", "2b", 0.25, 0.25, 0.5], ["Te", "8m", 0.1088, 0.8912, 0.2764]], "relaxed_in": "r²SCAN+rVV10", "starting_structure": "a calculated one from the Alexandria database"}, "values": {"refractive_index_at_long_wavelengths": 2.93, "electronic_permittivity": 8.56, "refractive_index_at_589_nm": 4.07, "refractive_index_at_589_nm_by_polarisation": {"across c": 4.58, "along c": 2.79}, "birefringence_at_long_wavelengths": 0.787, "birefringence_at_589_nm": 1.79, "abbe_number": null, "onset_of_direct_absorption_at_1_per_μm_eV": 1.93, "onset_above_band_gap_eV": 0.94, "onset_of_direct_absorption_at_10_per_μm_eV": 2.13, "direct_absorption_at_589_nm_per_μm": 5.6, "efficiency_of_an_ideal_solar_cell_0.5_μm_thick_by_direct_absorption_percent": 10.4}, "ground_state": {"method": "r²SCAN+rVV10", "program": "dft", "energy_above_hull_meV_per_atom": 7, "magnetic_order": "none"}, "notes_on_the_results": {"notes": ["Every transition is moved up by 0.42 eV, which makes the least direct gap 1.82 eV, as in HSE06. The band gap in HSE06 is 0.99 eV, and without phonons nothing is absorbed between the two.", "The transition across r²SCAN+rVV10's least direct gap, at a point near k = (0.26, 0.26, 0), is weak: its Kane energy 2|p|²/m is 0.05 eV, as a mean over polarisations (0.08 across c and 0.00 along c). The first transition at that point whose mean Kane energy is 1 eV or more lies 0.81 eV higher.", "Some polarisation reaches 1 per μm at 1.90 eV, and at 2.10 eV all of them do, a spread of 0.20 eV. By axis, it is first reached at 1.90 eV across c and 2.10 eV along c.", "Up to 9 eV, the mean ε₂, smoothed by 0.1 eV, has peaks of 13 at 3.3 eV, 8.6 at 4.6 eV, 9.1 at 5.7 eV and 7.0 at 6.9 eV.", "Light of 589 nm lies above the direct gap, so the index there is the real part of a complex one, which we haven't tested and which can change fast with the wavelength. The mean index rises by 0.3206 from 656 to 486 nm, for an Abbe number of 9.7, which doesn't count, since the crystal absorbs at or near those wavelengths.", "Sunlight (AM1.5G) offers 49.0 mA/cm² above the band gap of 0.99 eV, of which a film 500 nm thick on a mirror, with no reflection at its front, absorbs 16.8 by direct transitions. With only the radiative loss of a perfect absorber with that gap, a film's efficiency would be 10.4%. With so indirect a gap a real film also absorbs with a phonon's help, as silicon does, and could be far more efficient.", "Local fields, which are strong in a molecule or a molecular ion, would lower the index most along its bonds, and can halve the birefringence. If p, d or f levels of Te form a band edge, spin–orbit coupling mixes them, which can brighten a weak or forbidden transition, though not one that parity forbids, and can shrink the spread between polarisations. r²SCAN+rVV10 misplaces the f levels of La, so the transitions from or to them are unreliable.", "Spin–orbit coupling, which is left out, narrows the least direct gap by 0.11 eV, and may move the onsets by as much.", "The onsets share the error of HSE06's gap. In our tests on 27 semiconductors to which it gave under 1 eV, HSE06 missed the measured gap by 0.2 eV on average."]}, "run_times": {"this_property": ["HSE06 single point with band energies (12 atoms, 32 k-points, bands at 1 k-point): 14 s on 16 vCPUs (AMD EPYC).", "r²SCAN+rVV10 single point with independent-particle optics (12 atoms, 72 k-points, 181 bands, k·p interpolation between the k-points): 2.7 min on 4 vCPUs (Intel Xeon).", "r²SCAN+rVV10 single point with independent-particle optics (12 atoms, 72 k-points, 1 k-point for the optics, 45 empty bands): 59 s on 4 vCPUs (Intel Xeon).", "Together these used 18 vCPU-minutes."]}}